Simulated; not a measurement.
{"formula": "YVO4", "space_group": "I4_1/amd", "property": "point defect", "of": {"defect": "F on O's site"}, "method": {"name": "HSE06 supercell at one k-point, with the atoms relaxed from where r²SCAN left them after a search in PBEsol, and corrected for its size, with r²SCAN's changes of energy in a larger supercell of 96 atoms", "program": "VASP 6.6.1, with our DFT code for the band gap and the permittivities, and pydefect 0.10.1 for the correction", "known_error": "Twenty donors' levels were 0.13 eV from measured ones on average, but the eight deeper than 0.1 eV were 0.3 off and the worst 1.2; those tests had no larger supercell and no relaxation in the hybrid."}, "notes": ["Charges from +1 to −1 were calculated, in a supercell of 48 atoms whose images lie 9.5 Å apart. There, at one mean-value k-point, away from Γ, VASP relaxed ten defect structures with PBEsol, and then, with r²SCAN, the best at each charge that the defect held. A relaxation stops, often at its first step in the second functional, once it is predicted to gain under 4 meV more in the first or 8 meV in the second, and that gain is counted. One that runs out of steps may have up to 50 meV left. The size correction (after Kumagai and Oba) uses a static permittivity of 9.3 to 14.9 by axis.", "Only the nearest neighbours are listed, so longer bonds may be left out.", "In such a compound of V, HSE06's gap may be too wide as well as too narrow, and the levels' depths err with it.", "The remaining notes are on the crystal's structure and ground state.", "In our tests on thirteen oxides of pentavalent V, the gap in r²SCAN was from 13% narrower than the measured one to 30% wider, and more often wider."], "caution": "Some of these results are doubtful; see the notes after them.", "structure": {"origin_choice": 2, "cell": {"a": 7.129, "c": 6.284}, "sites": [["Y", "4a", 0, 0.75, 0.125], ["V", "4b", 0, 0.25, 0.375], ["O", "16h", 0, 0.066, 0.2014]], "relaxed_in": "r²SCAN", "starting_structure": "a measured one from the Crystallography Open Database"}, "values": {"host_band_gap_eV": 4.57, "stable_charges": [1, 0], "further_charges_may_be_stable": true, "transition_levels": [{"charges": "+1/0", "above_valence_band_eV": 3.09, "below_conduction_band_eV": 1.48}], "capture_of_a_carrier": {"charge_before": 0, "captures": "hole", "zero_phonon_line_eV": 3.09, "relaxation_energy_eV": 1.25, "mean_phonon_energy_meV": 83, "huang_rhys_factor": null, "classical_barrier_to_nonradiative_capture_eV": null, "emission_peak_if_radiative_eV": 1.83, "emission_width_at_300_K_eV": 0.79}}, "ground_state": {"method": "r²SCAN", "program": "our DFT code", "energy_above_hull_meV_per_atom": 0, "magnetic_order": "none"}, "notes_on_the_results": {"notes": ["VASP then relaxed the perfect cell and three of the defect's structures in HSE06, on the same lattice. The perfect cell's atoms moved by up to 0.01 Å, which gained 0.08 eV, and the defect's structures were given the same moves beforehand. The valence-band top is the perfect cell's highest level, moved by r²SCAN's step from its k-point to the true top. The gap of 4.57 eV is HSE06's by our DFT code on r²SCAN's structure, plus the 0.08 eV by which relaxing widened it at the cell's k-point.", "With r²SCAN, VASP also relaxed the states that are stable or nearly so in a larger supercell, of 96 atoms whose images lie 11.9 Å apart, and corrected them likewise. That changed their energies by −0.08 eV at +1 and +0.01 eV at 0. HSE06 wasn't run in that cell, and its energies at those charges are given the same changes.", "As the Fermi level rises through the gap, the defect's charge goes from +1 to 0. (+1/0) lies 3.09 eV above the valence-band top and 1.48 eV below the conduction-band bottom. No negative state was found to be stable in the gap.", "Counting from the valence-band top, the study from r²SCAN's energies, in HSE06's gap of 4.49 eV on r²SCAN's structure, has (+1/0) at 3.46 eV.", "At a charge of +1, it has 1 V at 1.82 Å and 2 Y at 2.36 to 2.56 Å, where O had 1 V at 1.70 Å and 2 Y at 2.31 to 2.43 Å. At a charge of 0, with one unpaired electron and 92% of the atoms' spin on one V, it has 1 V at 1.90 Å and 2 Y at 2.33 to 2.50 Å, where O had 1 V at 1.70 Å and 2 Y at 2.31 to 2.43 Å.", "At a charge of −1 the run of a structure that isn't among the stable ones in r²SCAN didn't finish soundly, and is left out.", "The defect's own relaxation in HSE06 gained 0.00 eV at +1 and 0.01 eV at 0.", "At a charge of 0 the defect can capture a hole from the valence-band top, which frees 3.09 eV. The atoms then move, by 1.8 amu^½ Å in mass-weighted distance, and give 1.25 eV to phonons, so the emission peaks at 1.83 eV. Of that relaxation, 0.34 eV is the correction for the cell's size, mostly for the ions' polarisation beyond it. The motion and its forces are only those within the cell. By the forces that set off that motion, the phonons' mean energy is 83 meV. That makes the band 0.76 eV wide at half its height in the cold, and 0.79 eV at 300 K. The classical barrier to capture and the Huang–Rhys factor are too sensitive to the small forces that were left on the initial structure to be given. Any error in HSE06's gap passes into these energies. Stiff modes rule the phonons' mean energy, so a Huang–Rhys factor made from it would be a lower bound. In our one test, HSE06 put the emission of C in GaN 0.6 eV too low.", "At a charge of −1 the extra electrons spread widely from each of the search's usual starting structures that settled in PBEsol, whose conduction band lies too low. So three distorted starting structures were relaxed again at a k-point where that band lies 0.45 eV higher. None gave a settled structure with those electrons localised in the gap. A DX centre isn't ruled out.", "At least one of VASP's SCFs in the hybrid diverged. Our script discards such an SCF and tries again, with gentler mixing or else by direct minimisation (ALGO = All), which the inputs here may not show. A retry can fail too, or end in an electronic state that isn't the lowest.", "The remaining notes are on the crystal's structure and ground state.", "Only estimates put some other structures of this formula higher, so one may still be lower. They rest on stored DFT results in our DFT code's r²SCAN and our DFT code's r²SCAN+rVV10, shifted by a fit to the scale of our DFT code's r²SCAN. Only the shift depends on structures that a learned potential relaxed."]}, "run_times": {"this_property": ["Our DFT code, r²SCAN single point (12 atoms, 4×4×4 k-mesh): 3 s on 4 vCPUs (Intel Xeon 6975P-C).", "Our DFT code, HSE06 single point with band energies (12 atoms, 32 k-points, bands at 1 k-point): 10 s on 16 vCPUs (AMD EPYC 9R45).", "Our DFT code, r²SCAN single point with band energies (12 atoms, 5×5×5 k-mesh, bands at 4 k-points): 7 s on 4 vCPUs (Intel Xeon 6975P-C).", "Our DFT code, r²SCAN DFPT Γ-point phonons, permittivity and Born charges with their ground state (12 atoms, 4×4×4 k-mesh, further k-points of its own for the field's response): 44 s on 4 vCPUs (Intel Xeon).", "pydefect, finite-size charge corrections, 14 runs: 1 to 3 s each on 4 vCPUs, summing to 34 s.", "Its runs, timed or not, include those on the perfect crystal, and the semilocal search for the defect's structures."]}}